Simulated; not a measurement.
{"formula": "Ti8FeSi2", "space_group": "Immm", "property": "relaxed structure and formation energy", "method": {"name": "r²SCAN", "program": "dft", "known_error": "On magnetic metals in our tests, it missed measured formation enthalpies by 0.08 eV per atom and volumes by 2% on average. Its competing phases and elements may have used any of our builds. Put on one zero, their energies agreed within 0.13 meV per atom in nine of ten, but about one magnetic run in fifty ended in another state."}, "notes": ["A learned potential took the relaxation's first steps, and DFT finished it. No distortion of lower symmetry was looked for, except any that an order of spins or orbitals brings, so the crystal may be unstable against one.", "The hull is built from a list of measured and predicted phases of these elements, in the same method. Most of those were relaxed by a learned potential and then loosely by DFT, which in a few left the potential's cell as it was.", "In our tests the cohesive energies of 22 transition metals missed by 0.4 eV per atom on average, and a compound carries its elements' errors in proportion.", "The states at the Fermi level are averaged over about 0.1 eV.", "A label such as Ti1 counts that element's sites, in the structure's order.", "The formation energy is relative to ω-Ti (lower in r²SCAN than its usual form), ferromagnetic bcc Fe and diamond Si.", "Our list of phases has no other structure of this formula, so none was compared.", "r²SCAN puts the magnetic metals Cr, Fe and Co too low in energy beside many of their compounds, so one that has been made can seem unstable, most of all where that element is among its competing phases. In our tests, the formation energies of CoSb, Co₂P, Zr₂Co, HfCo₂, FeGe, FeSi and Cr₃Si lay about 0.1 to 0.2 eV per atom above measured ones, but those of Pt's alloys with Cr or Fe (CrPt₃, FePt, FePt₃ and Fe₃Pt) lay about as far below."], "caution": "Some of these results are doubtful; see the notes after them.", "values": {"formation_energy_eV_per_atom": -0.332, "energy_above_hull_meV_per_atom": 99, "cohesive_energy_eV_per_atom": 5.01, "band_gap_eV": 0.0, "states_at_fermi_level_per_eV_per_atom": 0.8, "unenhanced_sommerfeld_coefficient_mJ_per_K2_per_mol_of_atoms": 1.9, "density_g_per_cm3": 4.84, "volume_Å3_per_atom": 15.45, "magnetic_order": "antiferromagnetic", "kind_of_order_is_decided_in_this_method": false, "net_moment_μB_per_formula_unit": 0.0, "dimensions_of_bonding": 3, "is_polar": false, "nearest_neighbours_Å": {"Ti–Fe": 2.36, "Ti–Si": 2.7, "Ti–Ti": 2.75}, "neighbours": {"Ti1": "2 Fe at 2.70 Å, 8 Ti (2 at 2.79, 5 at 2.84 and 1 at 3.08 Å) and 2 Si at 2.79 Å", "Ti2": "8 Ti (2 at 2.75, 4 at 2.77 and 2 at 2.79 Å), 4 Si (2 at 2.82 and 2 at 2.96 Å) and 2 Fe at 3.21 Å", "Ti3": "1 Fe at 2.36 Å, 3 Si (2 at 2.70 and 1 at 2.77 Å) and 7 Ti at 2.75 to 3.12 Å", "Fe": "12 Ti (4 at 2.36, 4 at 2.70 and 4 at 3.21 Å)", "Si": "12 Ti at 2.70 to 2.96 Å [anticuboctahedron]"}, "lowest_mixture_of_other_formulas": [{"formula": "Ti2Si", "space_group": "I4/mcm", "share_of_atoms": 0.545, "formation_energy_eV_per_atom": -0.714, "structure_is_by_analogy": true}, {"formula": "Ti", "share_of_atoms": 0.273}, {"formula": "TiFe", "space_group": "Pm-3m", "share_of_atoms": 0.182, "formation_energy_eV_per_atom": -0.228, "structure_is_from": "the Materials Project"}], "energy_above_that_mixture_meV_per_atom": 99}, "structure": {"cell": {"a": 4.441, "b": 5.923, "c": 12.925}, "sites": [["Ti", "4g", 0, 0.2599, 0], ["Ti", "4i", 0, 0, 0.1797], ["Ti", "8l", 0, 0.2363, 0.3628], ["Fe", "2b", 0, 0.5, 0.5], ["Si", "4j", 0.5, 0, 0.3144]], "relaxed_in": "r²SCAN", "before_relaxation": {"source": "a calculated one from the Alexandria database", "space_group": "Immm", "cell": {"a": 4.434, "b": 5.956, "c": 12.925}, "sites": [["Ti", "4g", 0, 0.2608, 0], ["Ti", "4i", 0, 0, 0.1781], ["Ti", "8l", 0, 0.2356, 0.3614], ["Fe", "2b", 0, 0.5, 0.5], ["Si", "4j", 0.5, 0, 0.3141]]}}, "notes_on_the_results": {"notes": ["The magnetic order is undecided, since the lowest states are too close to rank with confidence. DFT often gives a metal weak moments that the real one lacks, so this one's may not be real."]}, "run_times": {"relaxation_and_ground_state": ["The learned potential PET-OMat, first guess at the structure, which DFT may not use (11 atoms): 8 s on 4 vCPUs (AMD EPYC).", "r²SCAN single point, 5 runs (11 atoms): from 10 s (243 k-points, light settings) to 35 s (243 k-points, spin-polarised, light settings) on 4 vCPUs (AMD EPYC), summing to 2.0 min.", "r²SCAN single point, 14 runs (spin-polarised): from 10 s (11 atoms, 240 k-points, light settings) to 73 s (22 atoms, 240 k-points, light settings) on 16 vCPUs (AMD EPYC), summing to 8.2 min.", "r²SCAN relaxation, 3 runs (spin-polarised): from 22 s (11 atoms, 240 k-points, 6 steps) to 46 s (22 atoms, 120 k-points, 7 steps) on 16 vCPUs (AMD EPYC), summing to 1.8 min.", "r²SCAN single point, 7 runs (spin-polarised, light settings): from 73 s (22 atoms, 120 k-points) to 4.5 min (22 atoms, 200 k-points) on 16 vCPUs (AMD EPYC), summing to 17 min.", "r²SCAN single point with band energies (22 atoms, 270 k-points, bands at 147 k-points, spin-polarised): 81 s on 16 vCPUs (AMD EPYC).", "Together these used 7.6 vCPU-hours."]}}